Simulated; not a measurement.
{"material": "amorphous Fe₆₄B₂₃Mo₁₃", "nominal_atomic_percent": {"B": 23.0, "Fe": 64.0, "Mo": 13.0}, "how_its_cells_were_made": "The learned potential PET-OMat-S 1.0 cooled 4 melts of about 100 atoms (starting temperature 2700 to 3000 K) at 76 to 83 K/ps, with its pressure corrected to DFT's, to 45% of their starting temperature, and then to 300 K in a few ps. VASP, in r²SCAN at one k-point, with collinear spin from a ferromagnetic start, then relaxed each glass's atoms and volume at 0 K. So fast a quench leaves more disorder than a real glass has, and the composition may really crystallise or unmix.", "cell": "Number 3 of 4. One cell's values scatter about the glass's.", "atoms_in_the_cell": {"B": 22, "Fe": 62, "Mo": 13}, "structure": {"method": "A learned potential's quench, relaxed in r²SCAN by VASP.", "cubic_cell_side_angstrom": 10.206, "positions_angstrom": {"B": [[8.23, 5.88, 0.32], [5.08, 4.84, 4.57], [6.22, 1.91, 6.39], [9.5, 1.11, 3.0], [4.37, 9.59, 3.44], [2.74, 2.36, 7.01], [0.33, 6.35, 5.52], [0.82, 7.2, 4.02], [10.14, 4.7, 8.53], [6.26, 7.05, 2.6], [3.2, 1.25, 5.74], [7.14, 1.55, 0.69], [6.85, 6.19, 7.03], [5.61, 7.22, 7.71], [1.33, 6.06, 0.76], [6.04, 2.69, 1.46], [3.57, 5.71, 4.55], [9.42, 4.18, 2.81], [7.94, 7.12, 3.18], [9.75, 0.81, 8.49], [7.82, 3.83, 3.87], [3.17, 8.56, 0.25]], "Fe": [[4.93, 6.04, 6.16], [1.02, 2.69, 8.32], [4.01, 8.44, 7.02], [8.08, 5.05, 8.55], [1.95, 8.06, 8.75], [2.35, 4.41, 1.52], [1.66, 2.68, 5.28], [9.52, 2.77, 4.4], [3.47, 0.07, 1.4], [6.68, 8.95, 3.5], [1.47, 8.12, 1.13], [2.49, 6.48, 2.82], [4.74, 7.82, 9.42], [1.34, 0.11, 9.72], [4.71, 4.18, 0.34], [9.8, 1.49, 6.41], [3.58, 9.98, 9.1], [2.55, 4.56, 6.51], [5.92, 9.54, 8.18], [3.36, 6.38, 0.41], [7.85, 7.8, 1.26], [0.93, 2.7, 2.62], [5.64, 0.88, 2.61], [8.79, 2.76, 8.39], [8.08, 2.61, 2.22], [3.2, 3.88, 3.75], [8.97, 5.41, 4.4], [7.75, 0.22, 9.44], [3.46, 6.21, 8.04], [1.17, 0.42, 1.9], [7.64, 0.69, 7.1], [1.05, 4.88, 4.08], [5.63, 5.1, 8.44], [8.8, 10.06, 4.98], [4.65, 7.69, 4.37], [6.04, 6.29, 0.57], [4.48, 1.12, 7.43], [6.33, 2.74, 8.26], [0.93, 0.63, 4.37], [6.72, 6.22, 4.57], [7.48, 5.19, 2.22], [8.94, 7.7, 4.84], [3.27, 1.19, 3.67], [2.27, 8.8, 3.3], [0.76, 8.65, 5.69], [7.19, 3.78, 0.13], [5.88, 3.51, 3.31], [9.62, 9.03, 0.12], [3.04, 9.49, 5.29], [4.41, 8.03, 1.92], [0.98, 6.36, 7.47], [8.85, 6.49, 6.83], [7.97, 0.09, 1.97], [4.78, 5.55, 2.59], [2.43, 6.99, 5.52], [1.88, 4.91, 9.31], [5.27, 0.16, 5.28], [9.99, 6.69, 9.57], [6.07, 9.34, 0.63], [3.97, 2.63, 1.95], [3.62, 3.29, 8.56], [2.2, 2.3, 0.31]], "Mo": [[4.52, 3.06, 5.77], [6.87, 8.37, 6.18], [9.81, 8.94, 2.94], [5.09, 1.51, 10.05], [7.47, 7.57, 8.93], [7.21, 4.03, 6.05], [9.87, 4.17, 0.47], [1.75, 0.38, 7.27], [9.88, 6.36, 2.15], [9.57, 1.57, 0.48], [7.23, 1.62, 4.48], [10.0, 4.18, 6.43], [9.41, 8.94, 7.63]]}}, "density": {"method": "The volume that VASP's r²SCAN gave after the learned potential's quench.", "known_error": "Against 31 measured amorphous metals it was 3% high on average, and its root-mean-square error in a change was 9%.", "g_per_cm3": 7.73}}